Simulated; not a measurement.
{"formula": "Cu2HgSnS4", "space_group": "I-42m", "property": "point defect", "of": {"defect": "Gd on Hg's site"}, "method": {"name": "HSE06 supercell at one k-point, with the atoms held where r²SCAN left them after a search in PBEsol, and corrected for its size, with the 4f electrons of Gd held in the core, as many as Gd³⁺ has", "program": "VASP 6.6.1, with our DFT code for the band gap and the permittivities, and pydefect 0.10.1 for the correction", "known_error": "This sort of defect wasn't checked systematically, but donors' levels deeper than 0.1 eV were 0.3 eV from measured ones on average, and anion vacancies' 0.5 eV; any level at which the 4f shell of Gd gains or loses an electron is missing, and so is any charge that needs one; those tests had no host whose gap r²SCAN closes."}, "notes": ["The 4f electrons of Gd are held in the core, so any band edge, level or trapping that they would bring is left out.", "A shallow level's depth isn't the hybrid's own, since the model takes its mass and permittivity from the study in r²SCAN.", "The remaining notes are on the crystal's structure and ground state.", "r²SCAN puts Cu's and Ag's filled d levels too high, so such a compound's gap is typically 0.6 to 1.1 eV too narrow, and can close."], "caution": "Some of these results are doubtful; see the notes after them.", "values": {"host_band_gap_eV": 0.69, "stable_charges": [1, 0], "transition_levels": [{"charges": "+1/0", "above_valence_band_eV": 0.69, "below_conduction_band_eV": 0.0, "kind": "shallow donor"}]}, "structure": {"cell": {"a": 5.587, "c": 10.934}, "sites": [["Cu", "4d", 0, 0.5, 0.25], ["Hg", "2a", 0, 0, 0], ["Sn", "2b", 0, 0, 0.5], ["S", "8i", 0.2399, 0.2399, 0.3588]], "relaxed_in": "r²SCAN", "starting_structure": "a calculated one from the Materials Project"}, "ground_state": {"method": "r²SCAN", "program": "our DFT code", "energy_above_hull_meV_per_atom": 6, "magnetic_order": "none"}, "notes_on_the_results": {"notes": ["Charges from +1 to −1 were calculated, in a supercell of 48 atoms whose images lie 10.4 Å apart. There, at one mean-value k-point, away from Γ, VASP relaxed seven defect structures with PBEsol, and then, with r²SCAN, the best at each charge that the defect held. A relaxation stops, often at its first step in the second functional, once it is predicted to gain under 4 meV more in the first or 8 meV in the second, and that gain is counted. One that runs out of steps may have up to 50 meV left. The size correction (after Kumagai and Oba) uses a static permittivity of 18.3 to 18.4 by axis, from our DFT code's perturbation theory with r²SCAN. That functional gives this crystal next to no gap, so the permittivity is a rough one, from a coarse k-mesh that avoids the points of high symmetry.", "VASP then ran HSE06 on two of the defect's structures and on the perfect cell, with the atoms held. Those are the states that were stable in r²SCAN or might become so, and the hybrid hasn't tested any other charge. The valence-band top is the perfect cell's highest level, moved by r²SCAN's step from its k-point to the true top, and the gap of 0.7 eV is HSE06's by our DFT code. Spin–orbit coupling is left out, and may narrow that gap by up to a few tenths of an eV.", "As the Fermi level rises through the gap, the defect's charge goes from +1 to 0. (+1/0) is shallow: no deeper state of its electron was found, and a hydrogen-like model with a calculated band mass of 0.088 free-electron masses binds it by under 0.01 eV. No negative state was found to be stable in the gap.", "Counting from the valence-band top, the study from r²SCAN's energies, in the same gap, has (+1/0) shallow, under 0.01 eV from the conduction-band bottom by a hydrogen-like model.", "At a charge of +1, it has 4 S at 2.63 Å, where Hg had 4 S at 2.57 Å.", "In HSE06 some of the charge is in a band at a charge of 0, so that state is left out.", "These further numbers aren't settled. A state at a charge of 0 isn't counted, since some of the charge is in a band. If it is counted, then by HSE06's own states, at +1 and 0, (+1/0) lies 0.88 eV inside the conduction band. The energy of so spread an electron depends on the cell. At its one k-point, the perfect crystal's lowest empty level lies 1.09 eV above the conduction-band bottom, and the electron gains up to 0.13 eV by exchange with itself.", "A DX centre isn't ruled out, since the search has missed that deep state of charge −1 in other such donors. With so narrow a gap in r²SCAN the bands are far from parabolic, so the band mass is rough, and so is a shallow level's depth. Only the nearest neighbours are listed, so longer bonds may be left out.", "In r²SCAN the crystal's bands meet or nearly do, so its step to the valence-band top is rough."]}, "run_times": {"this_property": ["Our DFT code, r²SCAN single point (8 atoms, 75 k-points): 6 s on 4 vCPUs (AMD EPYC).", "Our DFT code, HSE06 single point with band energies, 2 runs (8 atoms, 5×5×5 k-mesh): 45 s (bands at 1 k-point) and 64 s (bands at 3 k-points) on 16 vCPUs (AMD EPYC).", "Our DFT code, HSE06 single point (8 atoms, 5×5×5 k-mesh): 38 s on 16 vCPUs (AMD EPYC).", "Our DFT code, r²SCAN single point with band energies (8 atoms, 147 k-points, bands at 4 k-points): 13 s on 4 vCPUs (Intel Xeon).", "Our DFT code, r²SCAN DFPT permittivity and Born charges with their ground state (8 atoms, 75 k-points): 9.5 min on 4 vCPUs (AMD EPYC).", "Our DFT code, r²SCAN DFPT Γ-point phonons with their ground state (8 atoms, 75 k-points): 7.8 min on 16 vCPUs (AMD EPYC).", "pydefect, finite-size charge corrections, 7 runs: 2 to 3 s each on 4 vCPUs (AMD EPYC), summing to 18 s.", "Its runs, timed or not, include those on the perfect crystal, and the semilocal search for the defect's structures."]}}